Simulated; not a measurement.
{"formula": "Li2CoF4", "space_group": "C2/m", "property": "effective masses", "method": {"name": "r²SCAN+U without spin–orbit coupling or phonons, as the bare bands' conductivity masses, averaged over each edge's carriers at 300 K", "program": "The DFT code and BoltzTraP2 26.3.1"}, "notes": ["A carrier's mass is the harmonic mean over directions.", "The distance to the next band is the least at one k-point, among the states within 0.1 eV of the edge.", "The moments are held in their order, which a real crystal may have lost at 300 K. Another order, even of nearly the same energy, can halve or double a heavy mass.", "Values are capped at 50 mₑ. A heavier mass is only rough, and the interpolation's noise can make it far too light.", "These masses can depend strongly on the U, and with the same U two codes differed by a quarter in one of our tests. Real carriers in such a crystal may hop as small polarons, which are left out.", "The remaining notes are on the crystal's structure and ground state.", "In our tests on five chlorides and bromides, the gap in r²SCAN with a U was up to 1.5 eV too narrow. We have tested no fluoride, whose gap may be several eV too narrow.", "r²SCAN+U can choose the wrong magnetic order, or give one to a crystal that really has none.", "With a U, an order of the d orbitals can distort a crystal far more than it really does."], "caution": "Some of these results are doubtful; see the notes after them.", "values": {"electron_mass_mₑ": "over 50", "electron_masses_by_direction_mₑ": {"along b": 17, "along c": "over 50", "normal to the bc plane": "over 50"}, "electron_density_of_states_mass_mₑ": 27, "effective_density_of_conduction_states_at_300_K_per_cm3": 3.6e+21, "distance_to_the_next_conduction_band_of_its_spin_eV": 0.0, "hole_mass_mₑ": 13, "hole_masses_by_direction_mₑ": {"along b": 4.4, "along c": "over 50", "normal to the bc plane": "over 50"}, "hole_density_of_states_mass_mₑ": 18, "effective_density_of_valence_states_at_300_K_per_cm3": 1.9e+21, "distance_to_the_next_valence_band_of_its_spin_eV": 0.06}, "structure": {"cell": {"a": 10.061, "b": 6.055, "c": 5.807, "beta": 124.92}, "sites": [["Li", "2a", 0, 0, 0], ["Li", "2c", 0, 0, 0.5], ["Li", "4i", 0.3843, 0, 0.6336], ["Co", "4e", 0.25, 0.25, 0], ["F", "4i", 0.2451, 0, 0.7566], ["F", "4i", 0.2471, 0, 0.2351], ["F", "8j", 0.0078, 0.2335, 0.7581]], "relaxed_in": "r²SCAN+U (U = 2.3 eV on Co)", "starting_structure": "a guess, made by putting other elements into another crystal's structure, and relaxing or resizing it with learned potentials"}, "ground_state": {"method": "r²SCAN+U", "program": "dft", "energy_above_hull_meV_per_atom": 20, "magnetic_order": "antiferromagnetic", "kind_of_order_is_decided_in_this_method": false}, "notes_on_the_results": {"notes": ["Electrons: 16.9 mₑ along b, 3300 along c and over 9500 normal to the bc plane, with a harmonic mean of 50. Their density-of-states mass, with all bands and valleys, is 27.2 mₑ. At the edge's own wavevector, the next band of its spin lies 0.13 eV higher. Among the states within 0.1 eV of the edge, that vertical distance falls to zero.", "Holes: 4.40 mₑ along b, 2000 along c and 14000 normal to the bc plane, with a harmonic mean of 13.2. Their density-of-states mass, with all bands and valleys, is 17.9 mₑ. At the edge's own wavevector, the next band of its spin lies 0.16 eV lower. Among the states within 0.1 eV of the edge, that vertical distance falls to about 0.06 eV.", "The magnetic cell is twice as large as the crystal's primitive cell. That folds the bands, so the next band can be the same one, brought from another wavevector.", "The remaining notes are on the crystal's structure and ground state.", "The crystal's structure is within 0.1 Å of space group Imma.", "The crystal's relaxation began in space group Imma with 14 atoms in the primitive cell, and didn't keep that symmetry.", "The magnetic order is undecided, since the lowest states are too close to rank with confidence.", "The gap depends on the order: in r²SCAN+U and on the same k-points, another state, with a net moment of 3.0 μB per formula unit, has a gap that is 0.07 eV narrower."], "on_the_method": {"known_error": "We have no test on magnets or on bands as narrow as its electrons' and holes', whose masses depend strongly on the functional and the U, and whose real carriers often hop as small polarons."}}, "run_times": {"this_property": ["r²SCAN+U single point with band energies, 6 runs (28 atoms, 144 k-points, spin-polarised): from 18 s (bands at 63 k-points) to 2.4 min (bands at 320 k-points) on 16 vCPUs, summing to 6.7 min.", "BoltzTraP2, band interpolation and Boltzmann transport (28 atoms, 12 bands, 409 irreducible k-points): 5 s on 4 vCPUs (AMD EPYC).", "Together these used 1.8 vCPU-hours."]}}